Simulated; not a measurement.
{"formula": "Ca2Ag3GaAl4", "space_group": "P-4m2", "property": "Bader charges", "method": {"name": "r²SCAN, with Bader's analysis of the density", "program": "our DFT code", "known_error": "In our tests on over 100 crystals, our DFT code's and VASP's mean charges of an element differed by 0.01 e in the median, and by about 0.3 e at most, in perchlorates, where our DFT code's match a calculation with all the electrons."}, "notes": ["Sites are numbered by element in the order of the structure's list, and are given only where an element's atoms differ by 0.05 e or more.", "A Bader charge is not an oxidation state: in a salt it's usually smaller, and in an alloy it also counts how the atoms share the space.", "Our own script averages the atoms' charges, and gives any maximum of the density on a bond between two like atoms of a non-metal or metalloid to those atoms.", "Electrons between the atoms, as in an electride, count as an atom's unless the density has a maximum there."], "values": {"mean_charges_e": {"Ca": 1.41, "Ag": -1.85, "Ga": -1.07, "Al": 0.95}, "charges_of_unlike_sites_e": {"Ag1": -1.25, "Ag2": -2.15, "Al1": 1.01, "Al2": 1.0, "Al3": 0.89}, "mean_basin_volumes_Å3": {"Ca": 14.8, "Ag": 30.8, "Ga": 25.4, "Al": 14.3}}, "structure": {"cell": {"a": 4.285, "c": 11.142}, "sites": [["Ca", "2g", 0, 0.5, 0.249], ["Ag", "1a", 0, 0, 0], ["Ag", "2g", 0, 0.5, 0.6369], ["Ga", "1b", 0.5, 0.5, 0], ["Al", "1c", 0.5, 0.5, 0.5], ["Al", "1d", 0, 0, 0.5], ["Al", "2g", 0, 0.5, 0.865]], "relaxed_in": "r²SCAN", "starting_structure": "a calculated one from the Alexandria database"}, "ground_state": {"method": "r²SCAN", "program": "our DFT code", "energy_above_hull_meV_per_atom": 63, "magnetic_order": "none"}, "run_times": {"this_property": ["Our DFT code, r²SCAN single point with Bader charges (10 atoms, 432 k-points): 39 s on 4 vCPUs (AMD EPYC)."]}}